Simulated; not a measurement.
{"formula": "La6Pt2In", "space_group": "C2/m", "property": "electric field gradients and quadrupole couplings", "method": {"name": "r²SCAN", "program": "dft", "known_error": "These runs use's own PAW data, which differ from the ground state's."}, "notes": ["The gradients are for atoms at rest. Vzz is the tensor's principal value of largest size. A coupling is the size of eQVzz/h, for the isotope's tabulated quadrupole moment Q (Stone, IAEA, INDC(NDS)-0833, 2021). A site's number counts its element's sites in the structure's order.", "Spin–orbit coupling is left out, which can move the gradients at and beside Pt and In. In our tests it moved some heavy elements' by next to nothing, and Bi's in Bi₂Se₃ by over half.", "At La1, La2, La3 and In, a coarser mesh of k-points may change the gradient by up to a quarter, or by 0.04 × 10²¹ V/m² where it is small.", "We haven't compared a gradient at Pt with measurement, so the known error doesn't cover it."], "values": {"sites": {"La1": {"Vzz_1e21_V_per_m2": -12.9, "asymmetry": 0.6, "isotope": "139La", "quadrupole_coupling_size_MHz": 64.4, "highest_NQR_line_MHz": 13.3}, "La2": {"Vzz_1e21_V_per_m2": -11.0, "asymmetry": 0.15, "isotope": "139La", "quadrupole_coupling_size_MHz": 54.9, "highest_NQR_line_MHz": 11.7}, "La3": {"Vzz_1e21_V_per_m2": -6.98, "asymmetry": 0.36, "isotope": "139La", "quadrupole_coupling_size_MHz": 34.8, "highest_NQR_line_MHz": 7.35}, "Pt": {"Vzz_1e21_V_per_m2": 36.5, "asymmetry": 0.5, "Vzz_axis": "towards a neighbouring La"}, "In": {"Vzz_1e21_V_per_m2": -2.45, "asymmetry": 0.2, "isotope": "115In", "quadrupole_coupling_size_MHz": 45.7, "highest_NQR_line_MHz": 7.59}}}, "structure": {"cell": {"a": 10.875, "b": 5.237, "c": 9.469, "beta": 94.59}, "sites": [["La", "4i", 0.069, 0, 0.3565], ["La", "4i", 0.3078, 0, 0.8984], ["La", "4i", 0.3894, 0, 0.3358], ["Pt", "4i", 0.2604, 0, 0.6101], ["In", "2a", 0, 0, 0]], "relaxed_in": "r²SCAN", "starting_structure": "a calculated one from the Alexandria database"}, "ground_state": {"method": "r²SCAN", "program": "dft", "energy_above_hull_meV_per_atom": 82, "magnetic_order": "none"}, "notes_on_the_results": {"notes": ["By Löwdin's projections in the DFT code, Pt's d orbitals hold 8.88 electrons, and dxy + dx²−y² − (dxz + dyz)/2 − dz² is +0.07, with z along the axis of Vzz. These counts move charge from anions to cations, so they compare only between sites with like neighbours, and to about 0.03 electron. A positive imbalance makes Vzz more positive, but uneven p orbitals, which aren't counted, often outweigh it.", "The gradient at Pt is what is left of large parts that cancel."]}, "run_times": {"this_property": ["r²SCAN single point with electric field gradients (9 atoms, 1,512 k-points): 29 s on 16 vCPUs (AMD EPYC).", "r²SCAN single point with electric field gradients on a coarser k-mesh as a check (9 atoms, 720 k-points): 1.9 min on 4 vCPUs (Intel Xeon).", "r²SCAN single point (9 atoms, 360 k-points): 28 s on 16 vCPUs (Intel Xeon).", "Together these used 23 vCPU-minutes."]}}